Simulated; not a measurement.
{"formula": "Ag4In2Ga", "space_group": "P3m1", "property": "optical response and colour of a metal", "method": {"name": "r²SCAN", "program": "dft", "known_error": "In our tests on 21 metals, its reflectance near 633 nm missed the measured one by 4 percentage points in the median, but by 19 to 28 in copper, TiN and AuAl₂, and in an earlier test by 38 in VN."}, "notes": ["The spectrum is that of independent particles, without local fields or spin–orbit coupling. The free electrons' damping isn't calculated, but taken as 0.1 eV. The transitions between bands are smeared by 0.1 eV, and their lifetimes, which would smooth peaks and dips, are left out.", "A reflectance is a flat surface's at normal incidence, and the colour is that of its mirror reflection in daylight. They and ε are means over polarisations. The film is free-standing and has that mean ε, and the sunlight is AM1.5G. The sphere is far smaller than the wavelength, and a value for a range is a mean over photon energy.", "r²SCAN puts the filled d bands of Ag too high, so any transitions from them begin too low, in a true metal by some tenths of an eV.", "The lowest plasmon is taken as the first energy at which ε₁ rises through zero with an ε₂ under 2, or under 5 if that zero is sharp. The strongest peak of energy loss can lie far higher. Over 8 eV ε₁ often grazes zero, so the plasmon can be many eV wide, and another zero could have counted. Its energy hasn't been tested against measurement."], "values": {"unscreened_plasma_energy_of_free_electrons_eV": 7.28, "least_unscreened_plasma_energy_over_polarisations_eV": 7.03, "polarisation_of_plasmon_and_onset": "none, as they are those of the mean ε", "lowest_plasmon_eV": 10.2, "interband_onset_eV": null, "reflectance_percent": {"450 nm": 78, "550 nm": 76, "633 nm": 78, "650 nm": 78}, "permittivity_at_633_nm": {"ε1": -22, "ε2": 16}, "interband_ε2": {"0.5 eV": 123, "0.75 eV": 75, "1 eV": 47, "1.25 eV": 35, "1.5 eV": 24, "2 eV": 15, "3 eV": 6.0, "5 eV": 2.9}, "plasmonic_quality_−ε1/ε2_at_633_nm": 1.3, "colour_CIELAB": {"L*": 90, "a*": 2, "b*": -1, "C*": 2}, "sunlight_absorbed_by_an_opaque_piece_percent": 18, "daylight_through_a_10_nm_film_percent": 22, "width_of_hyperbolic_range_eV": 0.0, "absorption_of_a_small_sphere_in_water_um2_per_um3": {"400 to 700 nm": 10, "700 to 1350 nm": 2.1}, "mean_interband_ε2_from_800_to_2500_nm": 55}, "structure": {"cell": {"a": 3.111, "c": 15.944}, "sites": [["Ag", "1a", 0, 0, 0], ["Ag", "1a", 0, 0, 0.2607], ["Ag", "1b", "1/3", "2/3", 0.4018], ["Ag", "1b", "1/3", "2/3", 0.6996], ["In", "1c", "2/3", "1/3", 0.5502], ["In", "1c", "2/3", "1/3", 0.8494], ["Ga", "1c", "2/3", "1/3", 0.1311]], "relaxed_in": "r²SCAN", "starting_structure": "a calculated one from the Alexandria database"}, "ground_state": {"method": "r²SCAN", "program": "dft", "energy_above_hull_meV_per_atom": 82, "magnetic_order": "none"}, "notes_on_the_results": {"notes": ["The free electrons' plasma energy is 7.28 eV (7.4 across c and 7.0 along c). With the transitions between bands, the lowest plasmon lies at 10.20 eV, where the mean ε₁ rises through zero and ε₂, with the free electrons' part, is 1.2.", "The mean ε₂ of the transitions between bands is already over 1 at 0.3 eV, the lowest energy that is looked at, so no onset is given. A clear window, in which it stays under 1 just above the plasmon, is looked for only where the plasmon lies under 5 eV.", "At 633 nm, by axis, ε is −27 + 15i across c and −11 + 19i along c. Depending on the polarisation, it reflects 83% across c and 66% along c, a contrast of 17 points.", "Between 0.5 and 5 eV, a small sphere of it in water absorbs with its most prominent peak at 4.80 eV, where its cross-section for each volume is 187 μm² per μm³ and ε is −3.2 + 2.2i for the polarisation that absorbs most. The sphere's plasmon needs ε₁ near −3.5 and a small ε₂."]}, "run_times": {"this_property": ["r²SCAN single point with independent-particle optics (7 atoms, 576 k-points, 100 bands, k·p interpolation between the k-points): 97 s on 4 vCPUs (AMD EPYC)."]}}